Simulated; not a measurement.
{"material": "amorphous SiO₂/largely crystalline HfO₂ with an oxide layer of 50% Ge and 50% Nb", "family": "dipole layers between amorphous silica and largely crystalline hafnia", "design": {"dopant": "Nb", "codopant": "Ge", "share": 50}, "added_cations_1e14_per_cm2": {"Ge": 3.63, "Nb": 3.63}, "method": "Learned potentials made this structure. NEP89 quenched the two films, and PET-MAD relaxed them, and then, with every mass set to 25 u, melted the middle of the stack at 5000 K, held it at 3200 K for 4.5 ps, cooled it to 1400 K in 9 ps and then to 100 K, and relaxed it. r²SCAN at 500 eV (PAW, Γ point, dipole correction) then relaxed it for up to 12 steps, towards 0.12 eV/Å. Atoms tagged 0 stayed where the potentials put them, and those tagged 2 moved as one body. The undoped stacks' and crystalline oxides' values were calculated beforehand in the DFT code, with the same PAW files. A threshold shift is the vacuum step of a blank, which is the same stack with a layer of HfO₂, less this stack's.", "check_against_measurements": "This method missed its check: for six elements, differences between mean shifts were 0.32 V off, where 0.25 was allowed and predicting no change gives 0.44. That supports a large change's direction, and not its size. The other quantities are unchecked. No measured shift was compared for Ge. No measured shift was compared for Nb.", "limits": "There is no silicon channel, gate metal or fixed charge, and the layer was put at the interface by hand. The potentials have no explicit long-range electrostatics. PET-MAD's energies favour large dipoles more than r²SCAN's do, so it probably exaggerates differences between layers. The slab's free faces can set its gap. The melt's height is fixed by an assumed volume for each oxide, which the added thickness mostly repeats.", "note": "This is one small glass. Its step scatters from glass to glass by 0.6 to 1.2 V, depending on the layer, so only the mean of many is a prediction. A state's shares are as the DFT code divides it among the atoms, and another division would give other shares.", "zero_of_the_shifts": "The blank only adds HfO₂ to HfO₂, which should shift nothing, yet its vacuum step lies 0.26 ± 0.05 V from that of the stack with no layer, for an unknown cause. So the zero of these shifts is unsure by about that much, and those from the blank were mostly more negative than the measured ones. This layer's mean shift is negative from the blank and positive from the stack with no layer, so the calculation doesn't show which way it moves a threshold.", "threshold_shift_of_all_cells_V": {"mean": -0.135, "standard_error": 0.064, "cells": 125, "mean_from_the_stack_with_no_layer": 0.124}, "r2SCAN": {"vacuum_step_hafnia_less_silica_eV": -1.186, "slab_gap_eV": 3.381, "highest_filled_state_shares": {"O": 0.95, "Si": 0.0, "Hf": 0.02, "Nb": 0.01, "Ge": 0.01}, "lowest_empty_state_shares": {"O": 0.33, "Si": 0.0, "Hf": 0.07, "Nb": 0.58, "Ge": 0.02}, "threshold_shift_V": -0.104, "largest_force_left_eV_per_angstrom": 0.116, "dopants": {"Ge": {"effective_coordination_number": 4.12, "oxygen_bond_angstrom": 1.766, "share_of_its_oxygens_on_Si": 0.25, "share_of_its_oxygens_on_Hf": 0.31}, "Nb": {"effective_coordination_number": 4.16, "oxygen_bond_angstrom": 1.87, "share_of_its_oxygens_on_Si": 0.18, "share_of_its_oxygens_on_Hf": 0.41}}, "Si_O_Si_bridges": 44, "oxygens_on_one_Si": 8, "O_O_bonds": 0}, "structure_from_the_learned_potentials": {"cell_angstrom": [10.5, 10.5, 29.0], "elements": "O O O Si O Si Si Si Si O O O Si O O Si O O Si O Si O O Si O Si O Si O Si O O O O O Si O O Si O Si O O O O O O Si O O O O O O O Si O Si Si Si Si O Si O O O O O Si O O O O Hf O Hf Hf O O O O O O O O O Hf Hf O O O Hf O Hf O O O O Hf O Hf O O O Hf O Hf Hf O O O O Hf Hf Hf O Hf Hf O Hf O O O Hf Hf Hf O O O Hf O Hf O O O O O O O O Hf O O O O O Nb O O O O O Nb Ge Nb O Ge O O O O O O Ge Nb O O O Ge O", "tags": "10100111100101111100001100001000111111010101001000010001111010110101010022122122122221112121112222212211211121221221111211112212122111212111122211111111111111111111111111", "positions_angstrom": [[2.633, 5.368, 10.125], [8.64, 5.703, 7.322], [1.79, 9.663, 8.793], [5.654, 4.928, 6.512], [6.681, 10.021, 8.621], [5.467, 0.542, 8.668], [0.246, 3.706, 12.882], [2.827, 4.582, 11.548], [1.566, 4.806, 9.027], [6.353, 4.644, 7.958], [8.553, 8.902, 7.203], [0.53, 2.301, 12.059], [1.719, 0.686, 8.302], [7.612, 0.954, 11.479], [7.935, 6.081, 11.425], [8.418, 10.08, 11.358], [4.28, 9.973, 11.836], [5.815, 1.881, 15.725], [2.967, 1.622, 5.733], [2.766, 3.223, 5.422], [8.082, 9.222, 8.701], [2.188, 3.916, 7.791], [7.641, 7.752, 9.344], [1.358, 2.564, 10.705], [8.873, 7.211, 5.174], [7.969, 4.474, 8.168], [9.904, 9.843, 5.162], [2.728, 4.519, 6.376], [9.311, 4.176, 12.297], [0.227, 0.651, 5.703], [0.451, 7.987, 6.544], [4.494, 1.259, 5.24], [6.866, 3.469, 11.448], [9.022, 9.928, 9.832], [8.473, 4.341, 9.665], [3.094, 8.759, 8.808], [2.866, 3.006, 11.133], [5.629, 7.045, 11.106], [8.563, 2.838, 5.78], [9.718, 7.637, 14.362], [8.208, 5.837, 5.751], [5.517, 1.484, 10.0], [2.876, 1.287, 7.328], [5.339, 1.675, 12.626], [8.455, 3.114, 7.394], [5.592, 3.574, 5.646], [0.64, 3.783, 9.872], [9.53, 8.482, 5.99], [0.432, 0.506, 7.319], [6.58, 5.996, 5.703], [1.726, 0.815, 5.041], [3.146, 8.053, 10.263], [4.114, 5.325, 6.637], [0.811, 6.047, 8.33], [7.326, 1.817, 5.365], [7.198, 7.399, 10.863], [3.427, 0.272, 14.072], [4.811, 0.245, 13.189], [4.988, 6.407, 12.464], [1.43, 6.865, 7.078], [6.314, 1.932, 11.359], [1.761, 5.754, 5.927], [8.136, 4.488, 11.242], [1.449, 1.365, 9.7], [8.563, 4.352, 5.095], [6.153, 6.219, 13.552], [5.712, 1.647, 7.479], [4.273, 9.896, 8.59], [5.797, 2.002, 5.908], [7.566, 8.742, 11.71], [2.737, 7.598, 7.708], [9.898, 2.016, 5.399], [8.196, 3.124, 22.145], [9.67, 10.123, 23.53], [5.146, 4.882, 15.704], [9.672, 3.123, 23.53], [1.832, 8.373, 22.427], [6.858, 8.419, 20.305], [0.466, 4.871, 23.898], [2.946, 6.623, 22.142], [0.214, 3.441, 14.452], [5.666, 6.625, 21.948], [8.524, 1.374, 23.958], [3.273, 4.873, 23.956], [8.194, 6.626, 22.146], [1.516, 3.126, 18.525], [5.557, 3.089, 19.866], [2.71, 8.179, 18.434], [0.465, 8.374, 23.901], [2.534, 1.365, 16.591], [5.665, 10.123, 21.949], [5.747, 10.182, 19.814], [10.428, 1.898, 16.606], [0.175, 6.65, 19.857], [0.419, 3.122, 21.942], [5.714, 1.373, 23.905], [2.948, 3.123, 22.142], [8.525, 8.375, 23.959], [4.419, 3.122, 23.532], [4.386, 1.24, 19.666], [7.083, 1.374, 22.434], [3.272, 1.374, 23.955], [3.984, 6.533, 18.247], [9.625, 1.39, 19.781], [7.084, 4.874, 22.432], [4.648, 10.177, 16.7], [5.35, 6.67, 19.786], [0.228, 10.222, 19.799], [0.416, 10.122, 21.943], [6.824, 4.78, 20.281], [0.417, 6.624, 21.943], [8.526, 4.876, 23.958], [8.155, 8.381, 18.567], [7.081, 8.375, 22.435], [1.835, 4.872, 22.427], [4.382, 8.607, 19.597], [2.73, 4.918, 18.57], [2.7, 1.495, 18.625], [9.438, 4.938, 20.171], [4.416, 10.123, 23.533], [1.599, 8.256, 20.246], [10.376, 5.624, 15.924], [1.546, 4.956, 20.284], [8.108, 5.025, 18.64], [1.834, 1.374, 22.426], [9.67, 6.624, 23.53], [9.572, 8.461, 20.019], [5.714, 4.873, 23.902], [4.307, 4.77, 19.967], [4.417, 6.622, 23.532], [5.669, 3.122, 21.948], [6.546, 9.671, 15.931], [9.312, 6.662, 18.142], [9.641, 3.914, 17.9], [3.272, 8.373, 23.954], [6.822, 6.662, 18.452], [0.465, 1.374, 23.898], [6.777, 1.436, 20.33], [9.743, 9.867, 17.912], [1.584, 1.394, 20.351], [0.011, 3.128, 19.864], [2.944, 10.124, 22.143], [8.194, 10.124, 22.146], [5.713, 8.373, 23.908], [1.47, 6.556, 18.31], [2.138, 4.41, 16.564], [0.091, 9.109, 13.708], [0.49, 10.143, 15.198], [4.221, 5.004, 12.208], [3.834, 7.427, 12.98], [1.49, 4.735, 12.498], [1.607, 8.808, 12.667], [3.041, 10.27, 15.863], [9.107, 6.792, 15.947], [0.424, 3.812, 16.344], [9.596, 10.084, 12.482], [6.14, 6.285, 15.298], [5.923, 9.988, 14.052], [8.23, 8.25, 16.443], [5.683, 7.823, 15.846], [6.722, 3.483, 18.056], [6.815, 9.872, 18.096], [4.112, 3.12, 18.026], [3.2, 8.622, 11.892], [5.438, 3.296, 16.65], [2.436, 8.594, 16.444], [1.914, 10.146, 18.532], [8.255, 0.238, 15.578], [9.733, 0.351, 16.435], [7.714, 5.663, 15.858]]}, "structure_after_r2SCAN": {"cell_angstrom": [10.5, 10.5, 29.0], "elements": "O O O Si O Si Si Si Si O O O Si O O Si O O Si O Si O O Si O Si O Si O Si O O O O O Si O O Si O Si O O O O O O Si O O O O O O O Si O Si Si Si Si O Si O O O O O Si O O O O Hf O Hf Hf O O O O O O O O O Hf Hf O O O Hf O Hf O O O O Hf O Hf O O O Hf O Hf Hf O O O O Hf Hf Hf O Hf Hf O Hf O O O Hf Hf Hf O O O Hf O Hf O O O O O O O O Hf O O O O O Nb O O O O O Nb Ge Nb O Ge O O O O O O Ge Nb O O O Ge O", "tags": "10100111100101111100001100001000111111010101001000010001111010110101010022122122122221112121112222212211211121221221111211112212122111212111122211111111111111111111111111", "positions_angstrom": [[2.676, 5.39, 10.092], [8.64, 5.703, 7.322], [1.785, 9.662, 8.784], [5.654, 4.928, 6.512], [6.681, 10.021, 8.621], [5.468, 0.546, 8.663], [0.312, 3.79, 12.89], [2.889, 4.63, 11.524], [1.584, 4.816, 9.026], [6.353, 4.644, 7.958], [8.553, 8.902, 7.203], [0.614, 2.358, 12.108], [1.719, 0.686, 8.302], [7.569, 0.997, 11.453], [7.965, 6.127, 11.44], [8.4, 10.14, 11.339], [4.297, 10.077, 11.838], [5.661, 2.343, 15.642], [2.967, 1.622, 5.733], [2.766, 3.223, 5.422], [8.082, 9.222, 8.701], [2.188, 3.916, 7.791], [7.668, 7.758, 9.35], [1.407, 2.585, 10.718], [8.873, 7.211, 5.174], [7.969, 4.474, 8.168], [9.904, 9.843, 5.162], [2.728, 4.519, 6.376], [9.377, 4.222, 12.268], [0.227, 0.651, 5.703], [0.451, 7.987, 6.544], [4.494, 1.259, 5.24], [6.916, 3.535, 11.39], [9.01, 9.964, 9.821], [8.523, 4.4, 9.648], [3.093, 8.764, 8.808], [2.916, 3.049, 11.119], [5.647, 7.099, 11.077], [8.563, 2.838, 5.78], [9.804, 8.016, 14.471], [8.208, 5.837, 5.751], [5.521, 1.53, 9.957], [2.876, 1.287, 7.328], [5.282, 1.878, 12.52], [8.455, 3.114, 7.394], [5.592, 3.574, 5.646], [0.673, 3.796, 9.89], [9.53, 8.482, 5.99], [0.432, 0.506, 7.319], [6.58, 5.996, 5.703], [1.726, 0.815, 5.041], [3.141, 8.107, 10.287], [4.114, 5.325, 6.637], [0.811, 6.047, 8.33], [7.326, 1.817, 5.365], [7.221, 7.436, 10.872], [3.393, 0.576, 14.002], [4.774, 0.472, 13.127], [5.0, 6.505, 12.451], [1.43, 6.865, 7.078], [6.316, 2.024, 11.295], [1.761, 5.754, 5.927], [8.194, 4.542, 11.226], [1.48, 1.375, 9.712], [8.563, 4.352, 5.095], [6.178, 6.434, 13.544], [5.712, 1.647, 7.479], [4.272, 9.902, 8.585], [5.797, 2.002, 5.908], [7.579, 8.79, 11.71], [2.737, 7.598, 7.708], [9.898, 2.016, 5.399], [8.15, 3.666, 22.065], [9.624, 10.665, 23.449], [5.038, 5.366, 15.71], [9.626, 3.665, 23.45], [1.786, 8.915, 22.346], [6.823, 8.962, 20.235], [0.42, 5.413, 23.817], [2.9, 7.165, 22.062], [0.276, 3.627, 14.473], [5.621, 7.167, 21.868], [8.479, 1.916, 23.878], [3.227, 5.415, 23.876], [8.148, 7.168, 22.066], [1.447, 3.676, 18.422], [5.502, 3.62, 19.788], [2.682, 8.709, 18.352], [0.419, 8.916, 23.82], [2.592, 1.926, 16.481], [5.62, 10.665, 21.868], [5.704, 10.716, 19.739], [10.473, 2.276, 16.745], [0.147, 7.158, 19.784], [0.373, 3.664, 21.862], [5.668, 1.915, 23.825], [2.902, 3.665, 22.061], [8.479, 8.917, 23.878], [4.374, 3.664, 23.452], [4.333, 1.742, 19.541], [7.037, 1.916, 22.353], [3.226, 1.916, 23.875], [3.957, 7.076, 18.177], [9.578, 1.879, 19.744], [7.038, 5.416, 22.352], [4.599, 10.571, 16.627], [5.314, 7.211, 19.719], [0.195, 10.725, 19.713], [0.37, 10.664, 21.863], [6.794, 5.278, 20.196], [0.371, 7.166, 21.863], [8.48, 5.418, 23.877], [8.11, 8.9, 18.499], [7.035, 8.916, 22.355], [1.789, 5.413, 22.346], [4.346, 9.138, 19.536], [2.707, 5.461, 18.484], [2.641, 2.037, 18.518], [9.39, 5.494, 20.067], [4.37, 10.665, 23.453], [1.565, 8.808, 20.16], [10.255, 5.895, 15.834], [1.511, 5.482, 20.203], [8.042, 5.496, 18.531], [1.788, 1.916, 22.346], [9.624, 7.166, 23.449], [9.532, 8.934, 19.948], [5.668, 5.414, 23.822], [4.273, 5.323, 19.907], [4.371, 7.164, 23.452], [5.623, 3.664, 21.868], [6.53, 10.084, 15.882], [9.297, 7.16, 17.966], [9.57, 4.345, 17.864], [3.226, 8.915, 23.874], [6.81, 7.183, 18.419], [0.419, 1.916, 23.817], [6.716, 1.974, 20.252], [9.701, 10.312, 17.857], [1.536, 1.939, 20.252], [-0.051, 3.63, 19.778], [2.898, 10.665, 22.062], [8.148, 10.666, 22.065], [5.667, 8.915, 23.827], [1.436, 7.094, 18.23], [2.126, 4.933, 16.498], [0.164, 9.432, 13.73], [0.442, 10.619, 15.142], [4.272, 5.079, 12.199], [3.826, 7.506, 12.956], [1.556, 4.799, 12.472], [1.657, 9.045, 12.677], [2.985, 10.754, 15.816], [9.096, 7.2, 16.04], [0.448, 4.201, 16.338], [9.581, 10.216, 12.455], [6.113, 6.693, 15.275], [5.931, 10.324, 14.003], [8.167, 8.72, 16.363], [5.632, 8.243, 15.75], [6.663, 3.958, 17.981], [6.778, 10.372, 18.029], [4.053, 3.666, 18.004], [3.214, 8.73, 11.897], [5.355, 3.756, 16.59], [2.345, 9.081, 16.364], [1.88, 10.679, 18.412], [8.184, 0.766, 15.572], [9.69, 0.811, 16.381], [7.652, 6.098, 15.956]]}, "run_times": ["melt and quench of 2 cells with the learned potential PET-MAD, 64 runs (170 atoms): 2,487 to 5,472 s each on 4 vCPUs (AMD EPYC, Intel Xeon).", "r²SCAN relaxation, 128 runs (170 atoms): 121 to 1,749 s each on 16 vCPUs (AMD EPYC, Intel Xeon).", "HSE06 single point, 4 runs (170 atoms): 461 to 986 s each on 16 vCPUs (AMD EPYC, Intel Xeon)."]}